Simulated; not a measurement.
{"formula": "UCo6Ge6", "space_group": "P6/mmm", "property": "orbital make-up of the electronic states", "method": {"name": "r²SCAN, with Löwdin's projections of the states", "program": "our DFT code", "known_error": "In our tests on 61 crystals, our DFT code and VASP agreed within 0.05 eV on a centre and 1 point on a share nine times in ten, but another choice of orbitals often changes a share by 10 to 60% of itself, and typically moves a centre by 0.1 eV, or by 0.3 for an early metal's d and 0.7 for a metal's p."}, "notes": ["Our DFT code projects the states on free atoms' orbitals, made orthogonal by Löwdin's method, and our own script averages over energy, so counts and shares are approximate.", "A shell's centre is the mean energy of the middle 80% of its filled states, over all its element's atoms, and its marks are the means around their 10% and 90% points. Its count includes its share of the bonds, so a formally empty shell has one too.", "Energies are from the Fermi level, and states are counted down to −12 eV, or −17 for U 6d, Ge 4s and Ge 4p. A shell may have gaps between its marks, so its centre is a mean and needn't be a level. Weight in a distant band can pull a mark far out, and the centre too.", "In reality the 5f states of U are much changed by spin–orbit coupling and by correlation, which are left out, so their figures are only a rough guide.", "Densities of states are of both spins, and are converged to about 5%, except beside narrow peaks and in dips. Those at the Fermi level are averaged over about 0.1 eV, so beside a steep edge they take in its tail.", "The rest of the states lies in shells that aren't named, such as most elements' outer s, or in no orbital, as between the atoms. Most metals' empty p shells aren't projected on, so their neighbours' counts and shares take in part of that weight.", "The d shell of U is wide enough to take in part of the neighbours' states, so its weight in the filled states and at the Fermi level can be too high.", "The remaining notes are on the crystal's structure and ground state.", "r²SCAN puts the magnetic metals Cr, Fe and Co too low in energy beside many of their compounds, so one that has been made can seem unstable, most of all where that element is among its competing phases.", "A partly filled 5f shell has several states in r²SCAN, and a calculation can end in one that is up to 0.1 eV per atom above the lowest, with another gap and another ranking of the magnetic orders. In our tests, r²SCAN's volumes for metals with moments on uranium ran from 4% too small to 7% too large.", "DFT can miss strong correlation in the 5f bands of uranium, so the real states at the Fermi level may be quite different.", "r²SCAN can give a metal moments that are too large, or that the real one lacks, and can choose the wrong order."], "caution": "The crystal's structure or ground state is in some doubt; see the notes after the results.", "values": {"filled_shells": {"U 6d": {"electrons_per_atom": 3.3, "centre_eV": -4.37, "lower_mark_eV": -9.8, "upper_mark_eV": -1.2}, "U 5f": {"electrons_per_atom": 3.0, "centre_eV": -1.16, "lower_mark_eV": -3.5, "upper_mark_eV": -0.4}, "Co 3d": {"electrons_per_atom": 8.0, "centre_eV": -1.86, "lower_mark_eV": -3.9, "upper_mark_eV": -0.6}, "Ge 4s": {"electrons_per_atom": 1.4, "centre_eV": -9.22, "lower_mark_eV": -11.9, "upper_mark_eV": -4.6}, "Ge 4p": {"electrons_per_atom": 2.7, "centre_eV": -4.16, "lower_mark_eV": -8.4, "upper_mark_eV": -1.6}}, "states_at_the_fermi_level_per_eV_per_atom": 0.42, "mean_states_per_eV_per_atom_in_ranges_from_the_fermi_level": {"−1.5 to 0 eV": 1.28, "−0.3 to 0 eV": 0.45, "0 to 0.3 eV": 0.5, "0 to 1.5 eV": 0.9}, "shares_at_the_fermi_level_percent": {"Co 3d": 59, "Ge 4p": 17, "U 5f": 11, "U 6d": 7, "Ge 4s": 3, "the rest": 4}, "states_at_the_fermi_level_per_eV_per_atom_of_its_element": {"U 6d": 0.4, "U 5f": 0.58, "Co 3d": 0.53, "Ge 4s": 0.023, "Ge 4p": 0.15}}, "structure": {"cell": {"a": 5.069, "c": 7.808}, "sites": [["U", "1a", 0, 0, 0], ["Co", "6i", 0.5, 0, 0.2521], ["Ge", "2c", "1/3", "2/3", 0], ["Ge", "2d", "1/3", "2/3", 0.5], ["Ge", "2e", 0, 0, 0.3469]], "relaxed_in": "r²SCAN", "starting_structure": "a calculated one from the Materials Project"}, "ground_state": {"method": "r²SCAN", "program": "our DFT code", "energy_above_hull_meV_per_atom": 122, "magnetic_order": "ferromagnetic"}, "notes_on_the_results": {"notes": ["Within 1.5 eV of the Fermi level the density of states, per eV and atom and averaged over about 0.1 eV, is highest (2.66) at −0.80 eV. It stays above half of that from −1.13 to −0.58 eV. Within 1.5 eV of the Fermi level it is lowest (0.41) at −0.15 eV.", "The remaining notes are on the crystal's structure and ground state.", "The ground state's moments on uranium are the spins alone, without the orbital moments that spin–orbit coupling brings. The real moments on uranium, and their order, may be quite different, and in many such metals they vanish."]}, "run_times": {"this_property": ["Our DFT code, r²SCAN single point with density of states, 2 runs (13 atoms, 2,025-point k-mesh for the density of states, spin-polarised): 36 s (320 k-points) and 85 s (1,008 k-points) on 16 vCPUs (AMD EPYC)."]}}